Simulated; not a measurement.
{"material": "amorphous As₃₆Te₆₄", "family": "selector and phase-change alloys", "design": {"base": "Te", "second": "As", "second_percent": 36, "third": null, "third_percent": 0, "fourth": null, "fourth_percent": 0}, "nominal_atomic_percent": {"As": 36.0, "Te": 64.0}, "method": "One cell of this glass, which learned potentials quenched from the melt and DFT then relaxed. One cell's values scatter about the glass's. The melts were cooled under a load, which was chosen to bring six trial glasses near their measured densities. So fast a quench leaves more disorder than a real glass has, and the composition may really crystallise or unmix. VASP then calculated the cells in r²SCAN+rVV10 at one k-point, without spin. A cell counts as relaxed if no force is over 0.15 eV/Å. A learned potential proposes how the ions follow a strain or a field, and directions in which it slides are pinned. That can leave one cell's modulus a fifth too high. The moduli are Voigt's averages, an upper bound. Neighbours are counted within 0.4 Å of the sum of their covalent radii but not across four-membered rings, and their means are over the atoms. The mean bond length averages each kind of bond's median. The formation energy is from the elements' crystals and molecules, whose runs had their own cutoff and k-meshes, with no correction. The electrons' responses are plain r²SCAN's. The spectrum is of independent electrons on a finer mesh, with the empty bands raised by HSE06's shift. Tauc's line is fitted where α is 100,000 to 400,000 per cm. The index is at 1550 nm, from that spectrum alone. The index leaves out the defects' absorption, below the Tauc gap or under 0.25 eV in r²SCAN. A nearly gapless cell's index can be a fifth from the others'.", "check_against_measurements": {"summary": "Against measurements on chalcogenide films and glasses, this method's mean error, and its root-mean-square error in a change, were: density 3% low and 4% (32 cases, and 1 with no value); Young's modulus 14% low and 20% (32 cases); index 7% high and 11% (18 cases); dielectric constant κ 4% high and 24% (8 cases, and 2 with no value); Tauc gap 22% low and 29% (27 cases). Over amorphous materials of all sorts, they were 1% high and 2% for 50 bond lengths, and 1% high and 13% for 53 coordination numbers. Between like materials the Tauc gap did no better than predicting no change. There were too few cases to judge dielectric constant κ. No formation energy or thermal conductivity was compared.", "properties": {"density": {"bar": "met", "least_change_taken_as_resolved": "10%"}, "Young's modulus": {"bar": "missed, with an error in a change of 20%, against a bar of 13% and 44% for predicting no change", "least_change_taken_as_resolved": "22%"}, "refractive index": {"bar": "missed, with an error in a change of 11%, against a bar of 3.5% and 22% for predicting no change", "least_change_taken_as_resolved": "13%"}, "mean bond length": {"bar": "missed, with an error in a change of 2.7% among films, against a bar of 2% and 22% for predicting no change", "least_change_taken_as_resolved": "4%"}, "mean coordination number": {"bar": "missed, with an error in a change of 13% (15% among films), against a bar of 10% and 69% for predicting no change", "least_change_taken_as_resolved": "17%"}}, "failed": {"Tauc gap, between like materials": "an error in a change of 29%, against a bar of 9% and 24% for predicting no change"}}, "atoms_in_the_cell": {"As": 36, "Te": 64}, "density_g_per_cm3": 5.401, "youngs_modulus_gpa": 16.119, "mean_coordination": 2.42, "mean_bond_length_angstrom": 2.675, "formation_energy_ev_per_atom": 0.127, "refractive_index": 4.504, "tauc_gap_ev": 0.6, "bulk_modulus_gpa": 13.641, "shear_modulus_gpa": 6.185, "hse06_gap_between_levels_at_gamma_ev": 0.325, "failures": ["It gave no response to a field. Its gap in r²SCAN is under 0.25 eV, which is too narrow for a finite field."], "structure_from_the_learned_potential": {"cubic_cell_side_angstrom": 14.691, "positions_angstrom": {"As": [[6.59, 11.125, 3.725], [5.513, 10.857, 6.008], [6.501, 6.272, 14.681], [11.535, 7.802, 13.493], [3.302, 9.665, 5.813], [0.958, 0.16, 4.515], [10.182, 6.889, 10.682], [12.432, 10.202, 13.56], [1.321, 12.346, 1.909], [9.695, 6.373, 8.299], [7.896, 3.592, 12.306], [13.278, 5.764, 2.364], [13.838, 3.371, 1.881], [10.825, 5.557, 2.044], [13.031, 12.052, 5.396], [4.225, 9.537, 0.345], [6.701, 13.03, 11.025], [7.16, 8.424, 8.74], [11.809, 10.489, 1.26], [9.144, 13.15, 10.481], [4.224, 7.345, 6.107], [1.799, 12.811, 8.267], [2.555, 4.776, 8.895], [0.826, 0.066, 2.019], [4.194, 6.849, 3.574], [10.571, 2.581, 14.658], [7.658, 12.934, 7.048], [11.703, 4.099, 10.895], [6.505, 14.564, 0.153], [8.387, 14.675, 8.651], [6.956, 13.619, 3.45], [6.433, 14.587, 5.649], [11.497, 8.898, 10.046], [11.032, 8.387, 7.677], [3.223, 4.152, 12.422], [9.758, 12.466, 5.771]], "Te": [[9.409, 3.0, 10.212], [13.786, 6.53, 14.049], [12.795, 9.43, 4.919], [3.996, 0.346, 0.844], [1.208, 4.386, 5.213], [0.829, 13.244, 10.625], [4.586, 3.46, 6.614], [5.437, 3.868, 0.555], [13.854, 7.558, 10.127], [4.142, 13.903, 8.858], [6.869, 9.788, 0.337], [12.964, 14.15, 2.01], [6.181, 0.674, 12.301], [13.931, 9.494, 2.385], [1.543, 6.555, 3.446], [3.261, 9.377, 2.773], [1.141, 5.064, 11.091], [5.799, 11.765, 13.214], [0.93, 12.215, 4.97], [8.024, 7.981, 11.674], [1.342, 12.254, 13.904], [4.279, 7.294, 9.438], [4.649, 3.136, 10.468], [3.939, 12.524, 2.134], [9.918, 0.368, 12.138], [4.877, 3.867, 3.829], [6.359, 5.493, 11.083], [0.595, 8.985, 14.079], [10.874, 2.854, 2.551], [13.037, 11.313, 7.929], [4.701, 9.282, 11.446], [9.541, 4.923, 13.825], [7.067, 3.874, 7.755], [6.726, 8.156, 6.006], [1.945, 2.214, 13.671], [0.601, 9.589, 11.241], [12.745, 5.05, 4.986], [3.969, 7.059, 14.207], [13.141, 0.772, 4.737], [10.247, 6.353, 4.48], [9.488, 14.12, 3.742], [9.871, 10.898, 13.012], [8.999, 10.361, 4.359], [10.769, 0.468, 7.582], [12.025, 5.099, 8.4], [13.264, 1.942, 10.641], [0.888, 6.187, 7.319], [7.667, 4.741, 4.04], [2.253, 10.1, 8.259], [13.118, 3.035, 14.056], [4.152, 13.289, 5.852], [7.513, 2.102, 1.226], [9.226, 10.142, 8.37], [9.887, 13.287, 14.369], [7.024, 7.319, 2.376], [13.915, 2.379, 7.969], [1.69, 4.148, 1.063], [12.506, 13.739, 9.242], [10.318, 8.285, 1.088], [13.426, 13.188, 13.858], [3.356, 14.361, 11.659], [5.834, 10.664, 9.294], [8.581, 2.653, 5.799], [1.898, 2.163, 8.183]]}}, "structure_relaxed_by_dft": {"cubic_cell_side_angstrom": 14.948, "positions_angstrom": {"As": [[6.638, 11.45, 3.819], [5.558, 11.18, 6.12], [6.656, 6.369, 14.903], [11.961, 7.961, 13.457], [3.37, 9.96, 5.868], [0.787, 14.869, 4.597], [10.351, 6.849, 10.892], [12.794, 10.37, 13.983], [1.349, 12.488, 1.841], [9.729, 6.482, 8.499], [8.018, 3.627, 12.514], [13.779, 5.743, 2.372], [14.216, 3.333, 1.727], [11.319, 5.54, 1.965], [13.147, 12.064, 5.611], [4.344, 9.648, 0.285], [6.631, 13.463, 11.421], [7.288, 8.751, 8.939], [11.74, 10.452, 1.324], [9.099, 13.464, 10.739], [4.327, 7.643, 6.34], [2.089, 13.061, 8.311], [2.622, 4.825, 9.015], [0.642, 14.857, 2.083], [4.412, 6.978, 3.883], [10.839, 2.533, 14.898], [7.769, 13.085, 7.279], [11.724, 4.089, 10.852], [6.466, 0.072, 0.342], [8.482, 14.931, 8.822], [7.045, 13.954, 3.676], [6.573, 14.81, 5.932], [11.744, 8.842, 10.283], [11.144, 8.473, 7.91], [3.359, 4.24, 12.61], [9.865, 12.67, 5.955]], "Te": [[9.407, 2.857, 10.394], [14.156, 6.672, 14.194], [12.944, 9.451, 5.068], [4.089, 0.561, 1.306], [1.225, 4.788, 5.277], [0.826, 13.275, 10.658], [4.621, 3.313, 6.641], [5.558, 4.044, 0.553], [14.12, 7.684, 10.371], [4.294, 14.295, 9.149], [6.981, 9.837, 0.382], [13.052, 14.191, 2.102], [5.974, 0.839, 12.736], [13.904, 9.552, 2.476], [1.823, 7.129, 3.529], [3.331, 9.672, 2.718], [1.305, 5.23, 11.249], [6.02, 12.194, 13.594], [0.747, 12.242, 5.07], [8.239, 8.036, 11.919], [1.422, 12.587, 14.133], [4.486, 7.481, 9.829], [4.813, 3.247, 10.649], [3.901, 12.863, 2.222], [9.971, 0.329, 12.418], [4.902, 4.271, 4.065], [6.535, 5.689, 11.369], [0.742, 9.016, 14.294], [11.153, 2.905, 2.532], [13.005, 11.42, 8.19], [4.931, 9.478, 11.706], [9.798, 4.849, 14.013], [7.071, 3.804, 7.874], [6.822, 8.449, 6.29], [1.992, 2.264, 13.702], [0.441, 9.822, 11.533], [13.354, 5.061, 4.918], [4.096, 7.131, 14.519], [13.205, 0.531, 4.759], [10.532, 6.553, 4.244], [9.594, 14.401, 3.987], [10.623, 11.111, 12.592], [9.034, 10.636, 4.451], [10.862, 0.361, 7.747], [11.992, 5.065, 8.386], [13.361, 2.002, 10.561], [0.919, 6.33, 7.594], [8.089, 5.109, 4.183], [2.451, 10.452, 8.368], [13.363, 2.952, 14.181], [4.225, 13.604, 5.971], [7.589, 2.282, 1.274], [9.415, 10.347, 8.544], [10.231, 13.191, 14.365], [7.272, 7.573, 2.227], [14.225, 2.456, 7.942], [1.696, 4.106, 0.886], [12.667, 13.952, 9.346], [10.438, 8.241, 0.622], [13.622, 13.272, 14.136], [3.109, 14.55, 11.818], [6.059, 10.999, 9.637], [8.603, 2.856, 5.789], [1.901, 2.23, 8.551]]}}, "run_times": ["melt and quench on a learned NEP in LAMMPS, and an anneal on PET-MAD-S 1.6, 6 runs (100 atoms): 702 to 1,044 s each on 4 vCPUs (AMD EPYC, Intel Xeon).", "r²SCAN+rVV10 relaxation in VASP, 6 runs (100 atoms): 787 to 3,357 s each on 16 vCPUs (AMD EPYC, Intel Xeon).", "a step, with no result, 4 runs: 72 to 11,800 s each on 16 vCPUs (AMD EPYC, Intel Xeon).", "r²SCAN+rVV10 elastic constants in VASP, 6 runs (100 atoms): 1,060 to 2,165 s each on 16 vCPUs (AMD EPYC).", "HSE06 levels in VASP, 4 runs (100 atoms): 165 to 274 s each on 16 vCPUs (AMD EPYC, Intel Xeon).", "r²SCAN optical spectrum in VASP, 4 runs (100 atoms): 410 to 844 s each on 16 vCPUs (AMD EPYC, Intel Xeon)."]}